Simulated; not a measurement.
{"formula": "CaCu3Ga2Nb2O12", "space_group": "Pn-3", "property": "refractive index and optical absorption", "method": {"name": "r²SCAN by independent particles, moved to HSE06's gap, without excitons, local fields, phonons or spin–orbit coupling", "program": "dft", "known_error": "We have no test on magnets, and in our tests on 54 other crystals with direct gaps over 1.2 eV, it missed the refractive index measured below the gap by 3% on average."}, "notes": ["The onsets share the error of HSE06's gap. In our tests on nine magnetic oxides of copper, HSE06's gap was always wider than the measured one, by 1.4 eV on average.", "The remaining notes are on the crystal's structure and ground state.", "r²SCAN can choose the wrong magnetic order, or give one to a crystal that really has none."], "caution": "Some of these results are doubtful; see the notes after them.", "structure": {"origin_choice": 2, "cell": {"a": 7.458}, "sites": [["Ca", "2a", 0.25, 0.25, 0.25], ["Cu", "6d", 0.25, 0.75, 0.75], ["Ga", "4b", 0, 0, 0], ["Nb", "4c", 0.5, 0.5, 0.5], ["O", "24h", 0.0541, 0.5735, 0.7494]], "relaxed_in": "r²SCAN", "starting_structure": "a calculated one from the Materials Project"}, "values": {"refractive_index_at_long_wavelengths": 2.17, "electronic_permittivity": 4.72, "refractive_index_at_589_nm": 2.24, "abbe_number": 24, "onset_of_direct_absorption_at_1_per_μm_eV": 3.63, "onset_above_band_gap_eV": 0.01, "onset_of_direct_absorption_at_10_per_μm_eV": 3.85, "direct_absorption_at_589_nm_per_μm": 0, "efficiency_of_an_ideal_solar_cell_0.5_μm_thick_by_direct_absorption_percent": 0.8}, "ground_state": {"method": "r²SCAN", "program": "dft", "energy_above_hull_meV_per_atom": 50, "magnetic_order": "antiferromagnetic"}, "notes_on_the_results": {"notes": ["Every transition is moved up by 2.09 eV, which makes the least direct gap 3.62 eV, as in HSE06. That is also its band gap.", "The transition across r²SCAN's least direct gap, at M, is weak: its Kane energy 2|p|²/m is 0.02 eV, as a mean over polarisations. No transition at that point up to 3.0 eV higher has a mean Kane energy of 1 eV.", "Up to 11 eV, the mean ε₂, smoothed by 0.1 eV, has peaks of 1.1 at 3.9 eV, 5.3 at 5.6 eV and 8.0 at 6.8 eV.", "The shift exceeds the gap that it corrects, so the strength of the absorption near the edge is uncertain. Where that absorption is strong, the index is uncertain too, even at long wavelengths. In a magnet one shift for all transitions is crude, and those within an ion's own shell, which colour many such crystals, are missing.", "The remaining notes are on the crystal's structure and ground state.", "Learned potentials relaxed some other structures of this formula and put them higher, and DFT didn't calculate them, so one may still be lower.", "Without a U, the gap in r²SCAN of a compound with moments on an open d shell can be several times too narrow."]}, "run_times": {"this_property": ["HSE06 single point with band energies (40 atoms, 3×3×3 k-mesh, bands at 3 k-points, spin-polarised): 1.9 min on 32 vCPUs (Intel Xeon).", "r²SCAN single point with independent-particle optics (40 atoms, 5×5×5 k-mesh, 320 bands, k·p interpolation between the k-points, spin-polarised): 45 s on 16 vCPUs (AMD EPYC).", "r²SCAN single point with independent-particle optics (40 atoms, 5×5×5 k-mesh, 1 k-point for the optics, 83 empty bands, spin-polarised): 1.7 min on 16 vCPUs (Intel Xeon).", "Together these used 99 vCPU-minutes."]}}